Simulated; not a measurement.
{"formula": "Ca2Pd4AuAs3", "space_group": "P-4m2", "property": "plasma frequency and Fermi velocity", "method": {"name": "r²SCAN", "program": "The DFT code and BoltzTraP2 26.3.1", "known_error": "In our tests on 28 metals, its plasma frequencies missed the measured ones by 13% in the median and were mostly too high, most of all in the magnets Fe and FeSn, at 1.7 and 2.6 times the measured."}, "notes": ["BoltzTraP2 interpolated the bands from 693 irreducible k-points. The sums over the Fermi surface are at 300 K, without spin–orbit coupling. The plasma frequency is Drude's, unscreened. All electrons are taken to have one mean free path λ, which isn't calculated. Correlations that make electrons heavier are left out."], "structure": {"cell": {"a": 4.248, "c": 10.66}, "sites": [["Ca", "2g", 0, 0.5, 0.2503], ["Pd", "1a", 0, 0, 0], ["Pd", "1b", 0.5, 0.5, 0], ["Pd", "2g", 0, 0.5, 0.6487], ["Au", "1c", 0.5, 0.5, 0.5], ["As", "1d", 0, 0, 0.5], ["As", "2g", 0, 0.5, 0.871]], "relaxed_in": "r²SCAN", "starting_structure": "a calculated one from the Alexandria database"}, "values": {"plasma_frequency_eV": 4.34, "rms_fermi_velocity_1e5_m_per_s": 4.91, "resistivity_times_mean_free_path_1e-16_ohm_m2": 13.4, "lowest_plasma_frequency_eV": 3.83, "highest_plasma_frequency_eV": 4.57, "resistivity_times_mean_free_path_along_best_axis_1e-16_ohm_m2": 12.4, "resistivity_times_mean_free_path_along_worst_axis_1e-16_ohm_m2": 15.9}, "ground_state": {"method": "r²SCAN", "program": "dft", "energy_above_hull_meV_per_atom": 93, "magnetic_order": "none"}, "notes_on_the_results": {"notes": ["The plasma frequency is 4.57 eV in the ab plane and 3.83 along c, with a root mean square of 4.34. On their own k-mesh, these sums have 0.57 states per eV and atom at the Fermi level.", "The resistivity times λ is 12.4 × 10⁻¹⁶ Ω m² in the ab plane and 15.9 along c, with a harmonic mean of 13.4."]}, "run_times": {"this_property": ["r²SCAN single point with band energies (10 atoms, 256 k-points, bands at 50 k-points): 73 s on 4 vCPUs (Intel Xeon).", "r²SCAN single point with band energies, 6 runs (10 atoms, 256 k-points): from 19 s (bands at 693 k-points) to 33 s (bands at 252 k-points) on 16 vCPUs, summing to 2.4 min.", "BoltzTraP2, band interpolation and Boltzmann transport, 4 runs (10 atoms): from 3 s (6 bands, 50 irreducible k-points) to 8 s (7 bands, 693 irreducible k-points) on 4 vCPUs (AMD EPYC), summing to 19 s.", "Together these used 44 vCPU-minutes."]}}